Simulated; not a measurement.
{"formula": "CeRu2P2", "space_group": "I4/mmm", "property": "magnetic ordering temperature, exchange couplings and magnons", "method": {"name": "r²SCAN linear response, with a classical Monte Carlo", "program": "The DFT code and UppASD 6.0.2"}, "notes": ["The spins are turned slightly, with all the electrons free to relax, and the energy is mapped on E = −Σ J e·e over pairs of unit vectors, so a positive J favours parallel spins.", "The response is on a k-mesh of 1,125 points, with 62 empty bands and a smearing of 0.1 eV.", "The Curie–Weiss temperature is much rougher than an ordering temperature, and can have the wrong sign where couplings compete.", "The remaining notes are on the crystal's structure and ground state.", "r²SCAN leaves the 4f electron of trivalent Ce at the Fermi level, which can make an insulator a metal. A partly filled 4f shell has several states in r²SCAN, and a calculation can end in one that is up to 0.1 eV per atom above the lowest.", "r²SCAN can give a metal moments that are too large, or that the real one lacks, and can choose the wrong order."], "caution": "Some of these results are doubtful; see the notes after them.", "structure": {"cell": {"a": 4.059, "c": 9.802}, "sites": [["Ce", "2a", 0, 0, 0], ["Ru", "4d", 0, 0.5, 0.25], ["P", "4e", 0, 0, 0.3714]], "relaxed_in": "r²SCAN", "starting_structure": "a calculated one from the Materials Project"}, "values": {"curie_temperature_K": null}, "ground_state": {"method": "r²SCAN", "program": "dft", "energy_above_hull_meV_per_atom": 0, "magnetic_order": "ferromagnetic", "kind_of_order_is_decided_in_this_method": false}, "notes_on_the_results": {"notes": ["Because of the f moments of Ce, none of the figures below is given as a value.", "In this calculation it is a metal. Its spins are Ce 0.66 μB, with what they induce around them. Spin–orbit coupling is left out, and the functional describes the f moments of Ce badly, so what follows may be far from the truth.", "The chief couplings in meV, each with the first atom's number of such neighbours: Ce–Ce −0.04 (4 at 4.06 Å), +2.63 (8 at 5.68 Å), −0.47 (4 at 5.74 Å), −0.23 (16 at 8.08 Å), +0.57 (4 at 8.12 Å), −0.21 (8 at 9.08 Å), −1.64 (2 at 9.80 Å). They are chosen by strength, number and nearness, and the strongest left out is Ce–Ce +0.24 (4 at 11.48 Å).", "All of one atom's couplings add up to: Ce +12.9 meV. The model fades them out between 7 and 14 Å, and each sum is of the faded ones, though the chief couplings are given whole.", "Cooled in UppASD, the model ends in a spiral with a period of about 19 Å, 0.32 meV per spin below this order. That gain is 4.7% of the cooled state's energy. In that state the Ce–Ce pairs at 5.68 Å that are parallel in this order have a mean cosine of +0.78, and the Ce–Ce pairs at 8.08 Å that are parallel in this order have a mean cosine of +0.18.", "In a classical Monte Carlo (UppASD) the cooled state orders at 25 K, against 52 K in mean field. That state isn't the collinear order that was calculated. Couplings from small turns may not hold so far from the calculated order, so they suggest only that turning some spins would lower it. Moments this small change their size as they turn, which the model leaves out, so the temperatures may be wrong by a factor of two or more. The Curie–Weiss temperature is +50 K.", "The remaining notes are on the crystal's structure and ground state.", "Learned potentials relaxed some other structures of this formula and put them higher, and DFT didn't calculate them, so one may still be lower.", "The magnetic order is undecided, since the lowest states are too close to rank with confidence."]}, "run_times": {"this_property": ["r²SCAN single point (5 atoms, 200 k-points, spin-polarised, light settings): 12 s on 4 vCPUs (AMD EPYC).", "r²SCAN single point with exchange couplings (5 atoms, 1,125 k-points, spin-polarised): 2.9 min on 16 vCPUs (AMD EPYC).", "UppASD, classical Heisenberg Monte Carlo temperature scan with the model's ground state (1 spin and 71 couplings per cell, supercells of some thousands of spins): 98 s on 16 vCPUs (AMD EPYC).", "Together these used 73 vCPU-minutes."]}}